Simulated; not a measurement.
{"formula": "Ba2YCu3O7", "space_group": "Pmmm", "property": "sound speeds, the Debye temperature, and rough estimates of the thermal conductivity", "method": {"name": "Christoffel's equation for sound, starting from the crystal as relaxed in PBE+D3", "program": "dft", "run_in": "PBE+D3", "by_quantity": ["Debye temperature, longitudinal speed of sound, transverse speed of sound: PBE+D3, from the elastic constants"], "in_general": "The elastic constants, from strained cells in the ground state's own method, give the speeds and the Debye temperature. Cahill's model gives the conductivity of a glass, and Slack's formula a rough one for the crystal, with no scattering calculated and the anharmonicity guessed from Poisson's ratio. In our test on 51 measured crystals, with r²SCAN's elastic constants, Slack's was typically off by a factor of 2.6, either way. The ground state's own program gives the stresses. Our own scripts fit the elastic constants to them, and apply the published formulas."}, "structure": {"cell": {"a": 3.804, "b": 3.896, "c": 11.616}, "sites": [["Ba", "2q", 0, 0, 0.3191], ["Y", "1a", 0, 0, 0], ["Cu", "1h", 0.5, 0.5, 0.5], ["Cu", "2t", 0.5, 0.5, 0.1477], ["O", "1d", 0.5, 0, 0.5], ["O", "2r", 0, 0.5, 0.1209], ["O", "2s", 0.5, 0, 0.1227], ["O", "2t", 0.5, 0.5, 0.3388]], "relaxed_in": "PBE+D3", "starting_structure": "a measured one from the Crystallography Open Database"}, "values": {"longitudinal_sound_speed_of_a_polycrystal_in_km/s": 5.58, "shear_sound_speed_of_a_polycrystal_in_km/s": 3.03, "Debye_mean_of_the_sound_speeds_in_km/s": 3.35, "highest_sound_speed_in_any_direction_in_km/s": 6.42, "lowest_sound_speed_in_any_direction_in_km/s": 2.6, "acoustic_impedance_of_a_polycrystal_in_MRayl": 35.9, "Debye_temperature_from_the_elastic_constants_in_K": 422, "least_lattice_thermal_conductivity_at_300_K_by_Cahill's_model_in_W/(m_K)": 1.01, "lattice_thermal_conductivity_at_300_K_by_Slack's_formula_in_W/(m_K)": null}, "notes_on_the_results": {"notes": ["Sound, from the elastic constants by the DFT code's PBE+D3: in a polycrystal 5.58 km/s lengthwise and 3.03 in shear, from a bulk modulus of 121 GPa, a shear modulus of 59.2 GPa and a density of 6.43 g/cm³. Its acoustic impedance is 35.9 MRayl.", "The three waves' speeds in km/s are 5.90, 3.67 and 2.60 along a; 6.14, 3.67 and 2.85 along b; 4.98, 2.85 and 2.60 along c. Over all directions they range from 2.60 to 6.42.", "Debye temperature: 422 K, from a mean speed of 3.35 km/s, which is over the single crystal's directions and weights the slowest waves most.", "Cahill's model gives 1.01 W/(m K) at 300 K for the conductivity that its lattice would have as a glass, which is roughly the least that it could have.", "In PBE+D3 it is a metal, whose electrons carry and scatter heat, so Slack's estimate is left out."]}, "run_times": {"this_calculation": ["PBE+D3 relaxation in a fixed cell for the elastic constants, 6 runs (13 atoms, 1,836 k-points, 6 steps): 2.0 to 7.4 min each on 16 vCPUs, summing to 22 min."]}}